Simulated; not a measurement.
{"formula": "CaCuRhF6", "space_group": "P4_2nm", "property": "piezoelectric response", "method": {"name": "r²SCAN, from the Berry phases and stresses of strained cells, the Born charges and the vibrations at Γ, at 0 K", "program": "dft", "known_error": "In our tests of r²SCAN on three crystals like wurtzite, d₃₃ was 2 to 20% from the measured one, and a soft crystal's coefficients, or those whose electrons' and atoms' parts largely cancel, can be much further off."}, "notes": ["The coefficients are the independent ones of one domain, in Voigt's notation, with x along a and y in the plane of a and b. e is for a held strain, and d for a free crystal. Both change sign in the inverted crystal.", "The remaining notes are on the crystal's structure and ground state.", "r²SCAN puts Cu's and Ag's filled d levels too high, so such a compound's gap is typically 1 to 2 eV too narrow, and can close."], "structure": {"cell": {"a": 4.928, "c": 9.941}, "sites": [["Ca", "2a", 0, 0, 0], ["Cu", "2a", 0, 0, 0.3288], ["Rh", "2a", 0, 0, 0.6678], ["F", "4c", 0.1813, 0.1813, 0.5086], ["F", "4c", 0.1981, 0.1981, 0.8174], ["F", "4c", 0.21, 0.21, 0.1728]], "relaxed_in": "r²SCAN", "starting_structure": "a calculated one from the Alexandria database"}, "values": {"largest_longitudinal_e_C_per_m2": 0.31, "largest_longitudinal_d_pC_per_N": 6.6, "largest_shear_d_pC_per_N": 17.2, "size_of_hydrostatic_d_pC_per_N": 0.4, "largest_longitudinal_g_mV_m_per_N": 68.6, "largest_thickness_coupling_k2_percent": 0.8, "largest_shear_thickness_coupling_k2_percent": 4.3, "largest_clamped_film_e31f_C_per_m2": 0.46, "largest_harvesting_figure_GPa": 2.2, "e_C_per_m2": {"e15": 0.26, "e31": 0.01, "e33": -0.31}, "d_pC_per_N": {"d15": 17.2, "d31": 1.9, "d33": -4.2}, "elastic_constants_GPa": {"C11": 97.5, "C12": 80.3, "C13": 77.3, "C33": 143, "C44": 15.1, "C66": 50.7}}, "ground_state": {"method": "r²SCAN", "program": "dft", "energy_above_hull_meV_per_atom": 128, "magnetic_order": "none"}, "notes_on_the_results": {"notes": ["The longitudinal e is largest in size along c, at −0.31 C/m². Of that, −0.13 comes from the electrons with the atoms held, and −0.18 from the atoms' shifts, to which the vibration at 336 cm⁻¹ (83% F and 16% Ca, by kinetic energy) gives −0.35.", "A plate's most nearly longitudinal thickness vibration has a coupling k² of up to 0.8%, with the plate's normal along c. Along it, the static permittivity with the cell held is 9.1, and the stiffness against stretching is 143 GPa. A shear thickness vibration's k² is up to 4.3%, with the normal along any direction normal to c. Its motion is along (x, y, z) = (0.00, 0.00, 1.00) if the normal lies along x, with an e of 0.26 C/m² in size and a stiffness at zero field of 15.1 GPa. The static permittivity along that normal is 11.1.", "In a film that its substrate holds in the plane, the transverse coefficient e₃₁,f, which is the charge on its faces for a stretch in the plane, is up to 0.46 C/m² in size, with the film's normal along (x, y, z) = (0.64, 0.64, 0.42). With that normal, e₃₁,f is −0.46 C/m² for a stretch along (x, y, z) = (−0.30, −0.30, 0.91), against −0.13 for one across that. Of the −0.46, −0.33 comes from the electrons with the atoms held, and −0.13 from the atoms' shifts, to which the vibration at 264 cm⁻¹ (64% F, 18% Ca and 17% Rh, by kinetic energy) gives −0.24. The harvesting figure e₃₁,f²/ε is up to 2.2 GPa, with the normal along (x, y, z) = (0.64, 0.64, 0.43), where the film's relative permittivity is 10.8.", "In size, the largest longitudinal d is 6.6 pC/N, along any direction 58° from c. The largest voltage coefficient g of a plate with electrodes on its faces, which is d over the free crystal's permittivity, both along its normal, is 68.6 mV m/N, along any direction 57° from c. The largest shear coefficient of any cut is 17.2 pC/N in size, with the field along any direction normal to c, and the shear in a plane that contains the field. The hydrostatic coefficient, which is the polarisation that an equal pressure on all sides gives, is 0.4 pC/N in size. For a field along the polar axis, in whichever sense gives the larger result, the least of the three principal strain coefficients is −1.9 pC/N."]}, "run_times": {"this_property": ["r²SCAN DFPT Γ-point phonons, permittivity and Born charges with their ground state (18 atoms, 192 k-points, further k-points of its own for the field's response): 4.8 min on 16 vCPUs (Intel Xeon).", "r²SCAN single point with Berry-phase polarisation, 5 runs (18 atoms, 405 k-points): 13 to 45 s each on 16 vCPUs, summing to 2.2 min.", "Together these used 1.9 vCPU-hours."]}}